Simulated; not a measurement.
{"step": "Al(C2H5)2* + RhCl(CO)2* → Al(C2H5)2Cl* + Rh(CO)2*", "face": "RhAl(110)", "about": "Part of a network of reactions for the thermal atomic layer deposition of RhAl on itself. The slab was cut from the crystal at rev-vdW-DF2's lattice (a = 2.990 Å), and is 6.4 Å thick, with its lowest 50% of atoms held and Al and Rh outermost. In rev-vdW-DF2 it had the lowest surface energy of 8 endings of 5 low-index faces that aren't polar, each in its smallest cell, at chemical potentials midway between those of the film's equilibria with its two neighbouring solids. In rev-vdW-DF2's tests of this slab with Cl, CO and an adatom, a finer k-mesh than the energies' moved an energy of adsorption by up to 0.04 eV (2.3%), a wider cell (where the site was the same) by 0.009 eV (0.5%), and more held layers by 0.06 eV (3.7%), where the percentages are of those energies' mean size.", "method": "Plane-wave PAW DFT in our DFT code. rev-vdW-DF2 made the structures and vibrations, from starts that learned potentials proposed, and r²SCAN+rVV10, optB88-vdW and RPBE are single points on those structures. optB88-vdW is close kin to rev-vdW-DF2, so their agreement shows little, and RPBE has no dispersion, so it binds large fragments too weakly. A star marks what is adsorbed. Each fragment is alone in its cell on a clean face, where a film that grows is crowded and rough. Energies are electronic, with no zero-point energy unless they say so. The slab is Al56Rh56, with its lowest 56 atoms held, in a cell of 1.77 nm² by 25 Å, with a dipole correction. Its k-mesh is 2×2 shifted for structures and 2×2 shifted for energies, which are extrapolated from a Gaussian smearing of 0.2 eV. Each energy had a search for lower electronic states. rev-vdW-DF2's also tested for a magnet, and the other methods have spin only where it found one. Wavenumbers are with the slab held still, so by the reduced mass the stretch of a bond to one of its atoms is too low, by up to about half where that atom is much the lighter. Reactants and products are each at their lowest found, and apart, from runs that aren't among those timed here. For a metal complex that any cycle doses, a whole silane, H2, O2, O3 and N2O, that is only among the forms in which it lands from the gas. Atoms count as bonded within 1.22 times the sum of their covalent radii plus 0.1 Å, and hollows of different stacking aren't told apart.", "search": "The learned potential PET-MAD began 18 scans and 40 guesses with the bonds half made, and refined the lowest, which it also tried at 24 other places. Another learned potential climbed from 32 copies of the lowest tops. DFT tried 2 of the lowest paths, and a lower one may exist. Moves between sites and conformers are taken to be faster than the step. One calculator jumped between all these structures, which is the likely cause of any warning on its trajectory's energy.", "known_errors": ["Against 15 barriers of small molecules on Ru, Rh, Ir and NiAl, derived from measurements (three are those of functionals that match molecular beams, one of them RPBE), the mean absolute error was 0.41 eV (46% of the mean size) in rev-vdW-DF2, 0.50 (55%) in r²SCAN+rVV10, 0.35 (39%) in optB88-vdW and 0.16 (18%) in RPBE. On average rev-vdW-DF2 put the 7 from the gas 0.56 eV (77%) too low, the 5 splittings on the surface 0.29 eV (31%) too low and the 3 recombinations 0.28 eV (22%) too high. In rev-vdW-DF2, 29 differences between them of over 0.2 eV (0.87 on average) were 58% off, and 86% had the right sign. So rev-vdW-DF2 missed our pass mark (0.2 eV and 25%, with differences under 50% off and 85% right in sign). RPBE met it. Trends between faces are barely tested. No measured case had a halogen, a precursor or a large ligand, or was on Mo or a silicide.", "In all 26 whole reactions that were checked against tabulated enthalpies (of metal halides, carbonyls and RuO₄), all four methods put the way from the gaseous precursor to the film too far uphill, by a mean 1.6 to 1.9 eV a molecule (47% to 57% of the mean size). Their spread doesn't show this error, and how it's shared among the steps is unknown.", "A random 162 steps were searched again on PET-MAD alone, about three times as hard and from another seed. In rev-vdW-DF2 its top was over 0.1 eV lower (about 14% of a typical barrier) in 24, and that much higher in 11. Only 10 of the lower ones were converged saddles that lead to the products, and those were at most 0.5 eV lower.", "As a test of the program alone, VASP made r²SCAN+rVV10 single points on the same structures for 1099 steps of smaller fragments without spin. Its barriers differed from our DFT code's by a mean 0.004 eV (0.6% of their mean size), and by at most 0.03."], "outcome": "The top is a saddle that was converged on DFT's forces, with a negative curvature along its mode. DFT relaxations from its two sides gave the structures before and after it. Those could stop at 0.05 eV/Å, so either may be a shelf and no true minimum.", "top_above_the_reactants_eV": {"rev-vdW-DF2": 0.24, "r²SCAN+rVV10": 0.41, "optB88-vdW": 0.1, "RPBE": 0.02, "range": "0.39 eV, 203% of their mean size (0.31 eV without RPBE)"}, "reaction_energy_eV": {"rev-vdW-DF2": -0.8, "r²SCAN+rVV10": -0.75, "optB88-vdW": -0.87, "RPBE": -0.83, "range": "0.12 eV, 15% of their mean size (0.12 eV without RPBE)", "signs": "agree"}, "rates": {"about": "By transition-state theory, at kT/h over the highest in free energy of the top and the two sides, with no tunnelling, diffusion or count of equivalent paths. Where two fragments meet, a constant is per site, and is to be multiplied by both coverages. The adsorbate's atoms vibrate harmonically on a rigid slab, with imaginary modes and those under 50 cm⁻¹ raised to that, which understates the entropy of what is loosely bound.", "°C": [200, 300, 400], "forward": {"rev-vdW-DF2_zero_point_change_to_the_top_eV": -0.03, "rev-vdW-DF2_prefactor_over_the_top_at_300_°C_per_s": "9.8e+13", "log10_rate_constant_per_s": {"rev-vdW-DF2": [11.7, 12.2, 12.5], "r²SCAN+rVV10": [9.9, 10.7, 11.2], "optB88-vdW": [13.0, 13.1, 13.1], "RPBE": [13.0, 13.1, 13.1], "range": [3.1, 2.4, 1.9], "range_without_RPBE": [3.1, 2.4, 1.9]}}, "backward": {"rev-vdW-DF2_zero_point_change_to_the_top_eV": -0.04, "rev-vdW-DF2_prefactor_over_the_top_at_300_°C_per_s": "1.4e+14", "log10_rate_constant_per_s": {"rev-vdW-DF2": [3.3, 5.3, 6.6], "r²SCAN+rVV10": [2.1, 4.2, 5.7], "optB88-vdW": [3.9, 5.6, 6.8], "RPBE": [4.4, 6.0, 7.1], "range": [2.3, 1.8, 1.4], "range_without_RPBE": [1.8, 1.4, 1.1]}}}, "in_rev-vdW-DF2": {"apart": {"Al(C2H5)2*": "Al to 2 Al and 2 Rh; C to 1 Rh", "RhCl(CO)2*": "Rh to 1 Al and 2 Rh; C to 1 Rh (×2); Cl to 1 Al and 1 Rh", "Al(C2H5)2Cl*": "Al to 2 Al and 2 Rh; C to 1 Rh; Cl to 1 Al", "Rh(CO)2*": "Rh to 2 Al and 2 Rh; C to 1 Rh (×2)"}, "along_the_path": {"before": {"eV_against_the_top_on_the_structures_mesh": -0.06, "parting_Rh16–Cl21_Å": 2.41, "forming_Al1–Cl21_Å": 4.61, "bonded": "Al to 2 Al and 2 Rh; Rh to 2 Al and 2 Rh; C to 1 Rh; Cl to 1 Rh"}, "top": {"eV_against_the_top_on_the_structures_mesh": 0.0, "parting_Rh16–Cl21_Å": 2.48, "forming_Al1–Cl21_Å": 3.75, "bonded": "Al to 2 Al and 2 Rh; Rh to 2 Al and 2 Rh; C to 1 Rh; Cl to 1 Rh"}, "after": {"eV_against_the_top_on_the_structures_mesh": -0.78, "parting_Rh16–Cl21_Å": 3.75, "forming_Al1–Cl21_Å": 2.34, "bonded": "Al to 1 Rh; Rh to 2 Al and 2 Rh; C to 1 Rh (×2); Cl to 1 Rh"}}, "at_the_top": {"bonds_to_the_slab_Å": {"Al1–Rh(s)": [2.54, 2.77], "Al1–Al(s)": [2.94, 3.02], "Rh16–Al(s)": [2.42, 2.6], "Rh16–Rh(s)": [2.76, 3.09], "C19–Rh(s)": [2.05], "Cl21–Rh(s)": [2.51]}, "own_bonds_Å": {"Al1–C2": 2.0, "C2–C5": 1.54, "Al1–C9": 2.0, "C9–C12": 1.53, "Rh16–C17": 1.92, "C17–O18": 1.15, "Rh16–C19": 1.99, "C19–O20": 1.18, "Rh16–Cl21": 2.48}, "bader_charge_e": -0.63, "bader_charges_e": {"Al1": 2.0, "C2": -0.65, "C5": 0.03, "C9": -0.66, "C12": 0.03, "Rh16": -0.32, "C17": 0.98, "O18": -1.11, "C19": 0.82, "O20": -1.1, "Cl21": -0.48}, "work_function_eV": {"clean": 5.02, "with_it": 5.15}, "d_band_centre_of_the_bonded_atoms_when_clean_eV": -1.62, "largest_move_of_a_slab_atom_Å": 0.15, "wavenumbers_cm-1": "26i 23 35 42 45 47 52 64 70 81 97 100 118 130 143 145 165 197 204 211 229 255 287 351 359 383 406 426 477 506 532 588 612 871 881 923 929 961 976 1143 1148 1197 1199 1358 1358 1373 1380 1435 1437 1446 1449 1807 2004 2857 2875 2889 2911 2917 2923 2961 2971 2982 2984", "structure_Å": "Al1 0.00 0.00 2.07; C2 0.79 -1.45 3.19; H3 -0.01 -1.81 3.86; H4 1.10 -2.35 2.62; C5 1.99 -0.92 4.00; H6 1.70 -0.07 4.64; H7 2.42 -1.69 4.65; H8 2.80 -0.56 3.34; C9 -0.91 1.43 3.15; H10 -1.22 2.30 2.54; H11 -0.08 1.81 3.78; C12 -2.08 0.96 4.02; H13 -2.40 1.74 4.72; H14 -2.95 0.69 3.40; H15 -1.82 0.07 4.61; Rh16 -5.26 -0.94 1.88; C17 -6.25 -1.91 3.20; O18 -6.92 -2.50 3.93; C19 -6.37 0.71 2.00; O20 -6.82 1.35 2.88; Cl21 -3.09 -2.11 2.24; Al(s) 1.10 -1.91 0.00; Al(s) -1.36 1.59 -0.01; Rh(s) 1.07 0.68 -0.13; Rh(s) -1.32 -1.02 -0.14; Al(s) -6.31 -1.98 -0.04; Al(s) -3.77 -0.10 -0.08; Rh(s) -6.29 0.75 -0.05; Rh(s) -3.73 -2.75 -0.10"}}, "notes": ["Whatever has over nine atoms other than H is in a wider cell than the rest. Each energy is taken against its own cell's clean slab."], "run_times": ["a search for a fragment's poses with the learned potential PET-MAD (127 atoms): 776 s on 16 vCPUs (Intel Xeon).", "a search for a step's saddles with the learned potential PET-MAD (133 atoms): 4,006 s on 16 vCPUs (Intel Xeon).", "rev-vdW-DF2 search for a saddle and its ends in our DFT code, with the learned potential PET-MAD choosing the steps, 2 runs (133 atoms): 566 to 2,906 s each on 16 vCPUs (Intel Xeon).", "rev-vdW-DF2 relaxation of a slab in our DFT code (112 atoms): 67 s on 16 vCPUs (AMD EPYC).", "rev-vdW-DF2 single point on a slab in our DFT code, with a search for lower electronic states, 3 runs (112 to 133 atoms): 44 to 496 s each on 16 vCPUs (AMD EPYC).", "r²SCAN+rVV10 single point on a slab in our DFT code, with a search for lower electronic states, 2 runs (112 to 133 atoms): 207 to 394 s each on 16 vCPUs (AMD EPYC, Intel Xeon).", "optB88-vdW single point on a slab in our DFT code, with a search for lower electronic states, 2 runs (112 to 133 atoms): 55 to 58 s each on 16 vCPUs (AMD EPYC).", "RPBE single point on a slab in our DFT code, with a search for lower electronic states, 2 runs (112 to 133 atoms): 45 to 140 s each on 16 vCPUs (AMD EPYC, Intel Xeon).", "searches for saddles and their ends with a learned potential, and not DFT (133 atoms): 32 s on one shared H100.", "rev-vdW-DF2 force constants of an adsorbate by finite differences in our DFT code, 4 runs (133 atoms): 1,148 to 2,616 s each on 16 vCPUs (Intel Xeon)."]}